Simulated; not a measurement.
{"material": "amorphous Al₀.₅Ti₀.₅O₁.₅N₀.₁₇ on monolayer WSe₂", "family": "amorphous insulators on monolayer channels", "design": {"channel": "WSe2", "host": "Al", "guest": "Ti", "share": 0.5, "nitrogen": 0.1}, "what": "one periodic stack of amorphous Al₀.₅Ti₀.₅O₁.₅N₀.₁₇ and monolayer WSe₂, with two interfaces", "formula": "Al25Ti25W12H8N9O78Se24", "method": "A stack is periodic, with one perfect trigonal prismatic sheet of 12 formula units between the two faces of a film of the insulator. The film was melted and quenched alone by the learned potential PET-MAD, with every mass set to 25 u, and four hydrogens on each face, which extra anions balance (two H₂O in an oxide). Restraints kept it within 21 Å, the anions apart, and each hydrogen on an anion near its face. That potential, with D3's dispersion, laid the sheet on the film and set the stack's height. Then r²SCAN+rVV10 relaxed its atoms for up to about eight steps at Γ, and r²SCAN at one other k-point lined up the sheet and the film's middle by the potentials at their atoms. The insulator's edges are medians over 6 cells of the glass alone, which PET-MAD quenched and r²SCAN relaxed. They are from PBE0 with 1/ε∞ of exact exchange, in one snapshot of PET-MAD's zero-point and 300 K vibrations. The sheet is cut from the 2H crystal, as r²SCAN+rVV10 relaxes that. Its edges are the free sheet's in HSE06, each moved as spin–orbit coupling moves r²SCAN's. The code is our DFT code, but for the crystal, the spin–orbit shifts and the glass's ε∞, which are VASP's.", "check_against_measurements": {"summary": "This method failed its check, against 20 barriers for holes by photoemission on MoS₂ and WS₂ of one or more layers. A change of insulator was 1.31 eV off (root mean square), where 0.5 was allowed and predicting no change gives 1.28. The values were 1.0 eV off, and the worst, one each of TiO₂ and ZnO, 2.5 eV. Three changes of channel on silica were 0.95 eV off, against 0.57. Six conduction edges by internal photoemission were from 0.4 eV too low to 1.4 eV too high. These figures are from before hydrogen was tethered to the anions in the melt. The channel's gap, which the barrier for electrons subtracts, is unchecked, as are the density, the permittivity and the bonds.", "properties": {}}, "caveats": ["The barriers rest on the dipoles of the film's faces, which the potential and the assumed amount of hydrogen set, and the standard errors leave that out. The potential feels no long-range field, and nothing keeps a film unpolarised. So a stack's barriers are for the film's middle, between faces whose own can differ by 2 eV. An insulator that is grown on a sheet may meet it quite differently, and its screening of the sheet's gap isn't included.", "A stack has a gap if r²SCAN gives it over 0.3 eV at its one k-point. The others are averaged in, and the mean is unsound if they are the majority.", "By our own rule, a cell is partly crystallised if its cations' strongest Bragg peak is over half a perfect crystal's. Glassy ones have 0.15 to 0.4 of it, and some lie between.", "The hybrid's gaps of these glasses can miss those of real films by about 2 eV either way. Silica's is 9.9 eV against a measured 8.9 (Afanas'ev and Stesmans, 2000).", "The quick quench leaves defects in some films, such as molecules of water, or silicon with under four anions."], "this_stack": {"electron_barrier_ev": 0.411, "hole_barrier_ev": 2.697, "r2scan_gap_at_one_k_point_ev": 1.267}, "mean_of_all_stacks": {"electron_barrier_ev": 0.276, "hole_barrier_ev": 2.832, "percent_with_a_gap": 100.0}, "partly_crystallised": false, "strongest_bragg_peak_of_the_cations": 0.159, "closest_pair_across_without_hydrogen": {"atoms": "Se–O", "angstrom": 2.92}, "hydrogens_on_no_anion": 0, "oxygens_with_two_or_more_hydrogens": 0, "quench_ps": 14.7, "structure_from_learned_potential": {"lattice_angstrom": [[11.424, 0.0, 0.0], [-5.712, 9.894, 0.0], [0.0, 0.0, 25.275]], "sites_fractional": [["W", 0.1658, 0.6759, 0.0668], ["Se", 0.8334, 0.3424, 0.9996], ["Se", 0.833, 0.3428, 0.1314], ["W", 0.3321, 0.0091, 0.0663], ["Se", 0.0002, 0.6781, 0.0014], ["Se", 0.9978, 0.6756, 0.1319], ["W", 0.1659, 0.1761, 0.0659], ["Se", 0.8332, 0.843, 0.0001], ["Se", 0.8317, 0.8424, 0.1317], ["W", 0.332, 0.5087, 0.0659], ["Se", 0.9993, 0.1757, 0.9997], ["Se", 0.9995, 0.1763, 0.1318], ["W", 0.4993, 0.8432, 0.0659], ["Se", 0.1657, 0.5102, 0.0003], ["Se", 0.1659, 0.5084, 0.132], ["W", 0.4985, 0.3425, 0.0652], ["Se", 0.1662, 0.0091, 0.0003], ["Se", 0.1662, 0.0103, 0.1321], ["W", 0.6662, 0.6759, 0.0656], ["Se", 0.3319, 0.3427, 0.9997], ["Se", 0.333, 0.3428, 0.1316], ["W", 0.8334, 0.0095, 0.066], ["Se", 0.499, 0.6763, 0.0001], ["Se", 0.4993, 0.6763, 0.1313], ["W", 0.6671, 0.1761, 0.0658], ["Se", 0.3316, 0.8418, 0.0009], ["Se", 0.333, 0.8431, 0.1321], ["W", 0.8329, 0.5087, 0.0652], ["Se", 0.4993, 0.1757, 0.0007], ["Se", 0.4998, 0.1767, 0.1314], ["W", 0.9994, 0.8441, 0.0665], ["Se", 0.6664, 0.5093, 0.9994], ["Se", 0.6661, 0.5077, 0.13], ["W", 0.9995, 0.3424, 0.0657], ["Se", 0.6667, 0.0091, 0.0005], ["Se", 0.6663, 0.0096, 0.1316], ["O", 0.4894, 0.629, 0.5567], ["O", 0.64, 0.4258, 0.652], ["Al", 0.941, 0.2313, 0.7887], ["Al", 0.5035, 0.7338, 0.7949], ["O", 0.1764, 0.4813, 0.6684], ["Al", 0.3662, 0.8412, 0.4], ["O", 0.947, 0.4318, 0.6381], ["O", 0.871, 0.7893, 0.7906], ["O", 0.375, 0.99, 0.4234], ["O", 0.83, 0.9628, 0.7136], ["Ti", 0.6104, 0.9776, 0.3217], ["Al", 0.3106, 0.7909, 0.5649], ["Ti", 0.5026, 0.389, 0.6997], ["O", 0.7662, 0.6778, 0.5337], ["Al", 0.5438, 0.7691, 0.6023], ["Ti", 0.1997, 0.9078, 0.7338], ["O", 0.6053, 0.6527, 0.8259], ["O", 0.5779, 0.4178, 0.5162], ["O", 0.8357, 0.1841, 0.6598], ["O", 0.957, 0.092, 0.8092], ["O", 0.2431, 0.8814, 0.5251], ["Ti", 0.5213, 0.6582, 0.4006], ["O", 0.4357, 0.8714, 0.3362], ["O", 0.6063, 0.9413, 0.6347], ["N", 0.349, 0.3371, 0.2933], ["Al", 0.459, 0.7119, 0.5001], ["O", 0.3757, 0.7278, 0.6256], ["Ti", 0.7817, 0.5489, 0.5055], ["O", 0.1972, 0.7192, 0.4141], ["N", 0.756, 0.5449, 0.4271], ["O", 0.0574, 0.4228, 0.5406], ["O", 0.9512, 0.7795, 0.6095], ["Ti", 0.7423, 0.3486, 0.6395], ["Al", 0.3589, 0.0347, 0.4922], ["Al", 0.7369, 0.6216, 0.7917], ["O", 0.7857, 0.4985, 0.8083], ["O", 0.0582, 0.3237, 0.7398], ["O", 0.3631, 0.587, 0.2738], ["Al", 0.8069, 0.9211, 0.4162], ["O", 0.5057, 0.5955, 0.4657], ["O", 0.353, 0.0318, 0.6907], ["O", 0.8823, 0.4318, 0.3733], ["O", 0.2927, 0.3824, 0.5115], ["Ti", 0.4266, 0.8996, 0.6741], ["O", 0.6521, 0.1306, 0.2839], ["Ti", 0.1908, 0.1562, 0.6772], ["O", 0.6288, 0.0766, 0.3936], ["N", 0.9898, 0.0104, 0.4071], ["O", 0.9777, 0.5618, 0.8967], ["O", 0.3819, 0.2583, 0.6456], ["O", 0.5728, 0.1355, 0.8111], ["O", 0.9849, 0.6102, 0.5027], ["O", 0.9003, 0.3537, 0.8177], ["Ti", 0.0949, 0.8828, 0.5687], ["Al", 0.2103, 0.6425, 0.6551], ["O", 0.5433, 0.0804, 0.5046], ["Al", 0.9523, 0.5305, 0.8293], ["O", 0.0317, 0.9447, 0.5179], ["Al", 0.5889, 0.0305, 0.5735], ["Ti", 0.2616, 0.4419, 0.7275], ["O", 0.1369, 0.2765, 0.3528], ["O", 0.7707, 0.3467, 0.7147], ["Al", 0.2669, 0.4445, 0.3237], ["Al", 0.1363, 0.3577, 0.499], ["O", 0.0382, 0.1764, 0.4999], ["Al", 0.1979, 0.184, 0.3128], ["O", 0.7648, 0.1325, 0.5448], ["O", 0.1942, 0.0272, 0.6119], ["Ti", 0.1322, 0.6112, 0.4688], ["O", 0.2857, 0.6713, 0.5109], ["O", 0.5627, 0.7851, 0.7296], ["Al", 0.5856, 0.6634, 0.6982], ["O", 0.9265, 0.2561, 0.3094], ["Ti", 0.8632, 0.0562, 0.5318], ["Al", 0.5243, 0.9729, 0.8399], ["O", 0.758, 0.9838, 0.4695], ["Ti", 0.0131, 0.3925, 0.3727], ["O", 0.7671, 0.9764, 0.3545], ["N", 0.5975, 0.1934, 0.6041], ["O", 0.776, 0.1485, 0.7625], ["Al", 0.254, 0.6914, 0.7773], ["O", 0.6574, 0.7235, 0.6359], ["O", 0.644, 0.5693, 0.7332], ["Ti", 0.7291, 0.041, 0.7], ["O", 0.4931, 0.9898, 0.9055], ["O", 0.6607, 0.6418, 0.2253], ["Ti", 0.7685, 0.6465, 0.3639], ["O", 0.5478, 0.0223, 0.7207], ["O", 0.1105, 0.4475, 0.4418], ["Ti", 0.3921, 0.1233, 0.6125], ["O", 0.1529, 0.5053, 0.3328], ["O", 0.2622, 0.1093, 0.4559], ["O", 0.8977, 0.2087, 0.4109], ["Ti", 0.5617, 0.6874, 0.2678], ["O", 0.1418, 0.6822, 0.5974], ["Al", 0.7973, 0.7678, 0.5939], ["O", 0.3842, 0.4852, 0.3783], ["O", 0.4315, 0.5113, 0.6859], ["Al", 0.0949, 0.0698, 0.4683], ["Ti", 0.709, 0.386, 0.3955], ["O", 0.3983, 0.9504, 0.6033], ["Al", 0.3467, 0.116, 0.3964], ["O", 0.3046, 0.988, 0.7878], ["Ti", 0.7161, 0.1341, 0.4514], ["N", 0.326, 0.5755, 0.7762], ["O", 0.0277, 0.0529, 0.3008], ["O", 0.2876, 0.287, 0.7297], ["O", 0.5282, 0.2795, 0.7468], ["Al", 0.0402, 0.9434, 0.35], ["O", 0.7161, 0.7493, 0.411], ["N", 0.5967, 0.6301, 0.3311], ["O", 0.0924, 0.6519, 0.7949], ["O", 0.714, 0.299, 0.4621], ["O", 0.807, 0.9206, 0.575], ["Al", 0.4604, 0.1031, 0.7548], ["O", 0.6832, 0.4667, 0.3305], ["Ti", 0.9812, 0.5064, 0.5714], ["Al", 0.0112, 0.3186, 0.6701], ["O", 0.4012, 0.8142, 0.8126], ["Ti", 0.6106, 0.2717, 0.5335], ["O", 0.5156, 0.8563, 0.5434], ["O", 0.6152, 0.8634, 0.2691], ["O", 0.6332, 0.9, 0.834], ["O", 0.935, 0.7716, 0.3421], ["O", 0.4678, 0.7778, 0.4299], ["O", 0.0893, 0.2157, 0.6505], ["Ti", 0.9477, 0.1289, 0.3542], ["O", 0.4906, 0.2754, 0.3835], ["Al", 0.4623, 0.4811, 0.5213], ["N", 0.0972, 0.9939, 0.7221], ["Ti", 0.9425, 0.9593, 0.7637], ["O", 0.4055, 0.168, 0.542], ["N", 0.7867, 0.4268, 0.5621], ["N", 0.2564, 0.7699, 0.7083], ["Ti", 0.7299, 0.2994, 0.7799], ["Ti", 0.4881, 0.4156, 0.3398], ["O", 0.2251, 0.0577, 0.3454], ["H", 0.5945, 0.1652, 0.2731], ["H", 0.3209, 0.6423, 0.275], ["H", 0.8381, 0.24, 0.2983], ["H", 0.6939, 0.5848, 0.2385], ["H", 0.7301, 0.9518, 0.8291], ["H", 0.4834, 0.0668, 0.9126], ["H", 0.6423, 0.7043, 0.8579], ["H", 0.0593, 0.6448, 0.9038]]}, "structure_after_r2scan": {"lattice_angstrom": [[11.424, 0.0, 0.0], [-5.712, 9.894, 0.0], [0.0, 0.0, 25.275]], "sites_fractional": [["W", 0.1978, 0.6798, 0.0798], ["Se", 0.8642, 0.3459, 0.012], ["Se", 0.8639, 0.3461, 0.145], ["W", 0.3632, 0.0116, 0.0794], ["Se", 0.0319, 0.6808, 0.0136], ["Se", 0.0293, 0.679, 0.1452], ["W", 0.1977, 0.18, 0.0791], ["Se", 0.8641, 0.8462, 0.0127], ["Se", 0.8644, 0.8474, 0.145], ["W", 0.3623, 0.5117, 0.0792], ["Se", 0.0307, 0.1796, 0.0129], ["Se", 0.0302, 0.1794, 0.1451], ["W", 0.5301, 0.8478, 0.0792], ["Se", 0.1969, 0.5135, 0.013], ["Se", 0.1959, 0.5117, 0.1454], ["W", 0.5299, 0.3464, 0.0786], ["Se", 0.1975, 0.0129, 0.0131], ["Se", 0.1972, 0.0134, 0.1455], ["W", 0.6985, 0.6797, 0.0791], ["Se", 0.3632, 0.3465, 0.0126], ["Se", 0.3642, 0.3463, 0.1452], ["W", 0.8635, 0.0128, 0.0788], ["Se", 0.5303, 0.6799, 0.0136], ["Se", 0.5302, 0.6797, 0.1445], ["W", 0.6984, 0.1796, 0.0786], ["Se", 0.3629, 0.8453, 0.0131], ["Se", 0.3639, 0.8463, 0.1461], ["W", 0.8641, 0.5117, 0.0783], ["Se", 0.53, 0.1789, 0.0133], ["Se", 0.5312, 0.1799, 0.1447], ["W", 0.0306, 0.8471, 0.0793], ["Se", 0.6976, 0.513, 0.0123], ["Se", 0.6978, 0.5109, 0.1438], ["W", 0.03, 0.3461, 0.0789], ["Se", 0.6967, 0.0124, 0.0125], ["Se", 0.698, 0.0138, 0.1452], ["O", 0.4852, 0.6317, 0.5526], ["O", 0.6305, 0.423, 0.6494], ["Al", 0.9323, 0.2304, 0.7858], ["Al", 0.4989, 0.7357, 0.7921], ["O", 0.1685, 0.481, 0.6651], ["Al", 0.3574, 0.8416, 0.3963], ["O", 0.938, 0.4339, 0.6365], ["O", 0.8633, 0.7869, 0.7842], ["O", 0.369, 0.9905, 0.4209], ["O", 0.8251, 0.9664, 0.7084], ["Ti", 0.6008, 0.9802, 0.3182], ["Al", 0.3011, 0.7896, 0.5617], ["Ti", 0.4909, 0.3861, 0.698], ["O", 0.7608, 0.6736, 0.5303], ["Al", 0.5388, 0.7716, 0.5985], ["Ti", 0.1922, 0.91, 0.7295], ["O", 0.5988, 0.6504, 0.8221], ["O", 0.5693, 0.4162, 0.5128], ["O", 0.8272, 0.1862, 0.6564], ["O", 0.9492, 0.0904, 0.8046], ["O", 0.2325, 0.8798, 0.5218], ["Ti", 0.5106, 0.6561, 0.3967], ["O", 0.4264, 0.8733, 0.3326], ["O", 0.5982, 0.9429, 0.6309], ["N", 0.3433, 0.336, 0.2896], ["Al", 0.451, 0.7125, 0.4964], ["O", 0.3691, 0.7282, 0.6228], ["Ti", 0.7732, 0.5436, 0.5017], ["O", 0.1877, 0.7197, 0.4096], ["N", 0.7445, 0.5439, 0.423], ["O", 0.0467, 0.4173, 0.5396], ["O", 0.943, 0.783, 0.6065], ["Ti", 0.7325, 0.347, 0.6378], ["Al", 0.3504, 0.0344, 0.4898], ["Al", 0.729, 0.619, 0.788], ["O", 0.7763, 0.4952, 0.8048], ["O", 0.0485, 0.3235, 0.7367], ["O", 0.3627, 0.5847, 0.2706], ["Al", 0.7986, 0.9243, 0.4117], ["O", 0.497, 0.5943, 0.4617], ["O", 0.3454, 0.0322, 0.6874], ["O", 0.8766, 0.4338, 0.3706], ["O", 0.2848, 0.3841, 0.5086], ["Ti", 0.4181, 0.9002, 0.6707], ["O", 0.6419, 0.1256, 0.276], ["Ti", 0.1823, 0.1576, 0.6731], ["O", 0.6262, 0.0868, 0.3859], ["N", 0.9818, 0.0115, 0.4027], ["O", 0.9482, 0.5551, 0.8967], ["O", 0.3735, 0.259, 0.6424], ["O", 0.5634, 0.1307, 0.8089], ["O", 0.9758, 0.6055, 0.4991], ["O", 0.8896, 0.3498, 0.8162], ["Ti", 0.0864, 0.8856, 0.5657], ["Al", 0.2033, 0.6422, 0.6523], ["O", 0.534, 0.0822, 0.5024], ["Al", 0.9407, 0.5263, 0.8293], ["O", 0.0211, 0.9468, 0.5151], ["Al", 0.58, 0.03, 0.5695], ["Ti", 0.2537, 0.442, 0.7243], ["O", 0.1277, 0.274, 0.3457], ["O", 0.7603, 0.344, 0.7124], ["Al", 0.2608, 0.4447, 0.3188], ["Al", 0.127, 0.3571, 0.497], ["O", 0.0281, 0.1763, 0.4959], ["Al", 0.1925, 0.181, 0.3076], ["O", 0.7574, 0.1326, 0.5423], ["O", 0.1851, 0.0284, 0.609], ["Ti", 0.1245, 0.6127, 0.4647], ["O", 0.2764, 0.6693, 0.5073], ["O", 0.5581, 0.7858, 0.7265], ["Al", 0.5759, 0.6613, 0.6952], ["O", 0.9131, 0.2532, 0.3059], ["Ti", 0.8519, 0.0544, 0.5278], ["Al", 0.518, 0.9704, 0.8399], ["O", 0.7477, 0.9877, 0.4643], ["Ti", 0.0055, 0.3919, 0.3696], ["O", 0.762, 0.9809, 0.3498], ["N", 0.5862, 0.1909, 0.6017], ["O", 0.7675, 0.1475, 0.7594], ["Al", 0.2459, 0.6905, 0.776], ["O", 0.649, 0.7221, 0.633], ["O", 0.6332, 0.5659, 0.7301], ["Ti", 0.7215, 0.0424, 0.6968], ["O", 0.4978, 0.9903, 0.9061], ["O", 0.7033, 0.668, 0.2358], ["Ti", 0.7583, 0.6465, 0.3605], ["O", 0.5386, 0.0211, 0.7174], ["O", 0.1024, 0.4475, 0.4395], ["Ti", 0.3854, 0.1247, 0.6098], ["O", 0.1451, 0.5025, 0.3292], ["O", 0.2524, 0.1074, 0.4527], ["O", 0.8921, 0.2119, 0.4075], ["Ti", 0.5658, 0.687, 0.2633], ["O", 0.134, 0.6801, 0.5945], ["Al", 0.7867, 0.765, 0.5899], ["O", 0.3716, 0.4801, 0.3753], ["O", 0.4224, 0.5099, 0.6821], ["Al", 0.0854, 0.0705, 0.4649], ["Ti", 0.7006, 0.3856, 0.3911], ["O", 0.3872, 0.9489, 0.6002], ["Al", 0.3388, 0.1148, 0.3936], ["O", 0.293, 0.9874, 0.7845], ["Ti", 0.7208, 0.1437, 0.4432], ["N", 0.3212, 0.5766, 0.7722], ["O", 0.0206, 0.0493, 0.2968], ["O", 0.2818, 0.2876, 0.7266], ["O", 0.5188, 0.2763, 0.7444], ["Al", 0.0333, 0.9406, 0.3471], ["O", 0.7069, 0.7526, 0.4063], ["N", 0.5831, 0.6226, 0.3294], ["O", 0.0844, 0.6425, 0.7956], ["O", 0.7064, 0.3005, 0.4584], ["O", 0.7838, 0.9099, 0.5677], ["Al", 0.4516, 0.1006, 0.7531], ["O", 0.6756, 0.466, 0.3274], ["Ti", 0.9722, 0.5037, 0.5693], ["Al", 0.0028, 0.3194, 0.6672], ["O", 0.3946, 0.814, 0.8104], ["Ti", 0.6001, 0.2693, 0.5309], ["O", 0.5036, 0.8561, 0.5399], ["O", 0.6084, 0.8571, 0.2691], ["O", 0.6262, 0.8976, 0.8311], ["O", 0.9269, 0.7697, 0.3397], ["O", 0.4576, 0.7768, 0.4262], ["O", 0.081, 0.2176, 0.6465], ["Ti", 0.9419, 0.1257, 0.3453], ["O", 0.4816, 0.2752, 0.3812], ["Al", 0.455, 0.4814, 0.518], ["N", 0.0902, 0.9963, 0.7174], ["Ti", 0.9337, 0.9583, 0.7589], ["O", 0.3952, 0.1682, 0.5392], ["N", 0.7781, 0.423, 0.5588], ["N", 0.2481, 0.7694, 0.706], ["Ti", 0.72, 0.2965, 0.7779], ["Ti", 0.4783, 0.413, 0.3374], ["O", 0.2173, 0.056, 0.3423], ["H", 0.5982, 0.136, 0.245], ["H", 0.3211, 0.64, 0.2661], ["H", 0.8244, 0.2356, 0.2938], ["H", 0.7235, 0.5983, 0.2453], ["H", 0.7235, 0.9478, 0.8281], ["H", 0.4922, 0.069, 0.9151], ["H", 0.6294, 0.6927, 0.8562], ["H", 0.0283, 0.6342, 0.9087]]}, "definitions": "The barrier for holes is the channel's valence edge less the insulator's, and that for electrons is the insulator's conduction edge less the channel's. By our own rule, the glass's valence edge passes over one filled level for every 20 anions, which in oxides usually puts it 0.2 to 0.7 eV under the highest, and with nitrogen can put it further. Its conduction edge passes over up to as many empty levels that are spread over fewer than ten atoms.", "run_times": ["r²SCAN and HSE06 on the channel in our DFT code, 2 runs (3 to 12 atoms): 24 to 45 s each on 16 vCPUs (AMD EPYC, Intel Xeon).", "melt, quench and vibrations of the glass with PET-MAD, 6 runs (112 atoms): 2,227 to 2,305 s each on 4 vCPUs (AMD EPYC).", "r²SCAN relaxation of the glass in our DFT code, 6 runs (112 atoms): 220 to 938 s each on 16 vCPUs (AMD EPYC).", "levels of the glass in our DFT code, once with HSE06 and twice with dielectric-dependent PBE0, 6 runs (112 atoms): 280 to 652 s each on 16 vCPUs (AMD EPYC).", "melt and quench of the film with PET-MAD, 16 runs (145 atoms): 2,297 to 2,906 s each on 4 vCPUs (AMD EPYC, Intel Xeon).", "relaxation of the sheet on the film with PET-MAD and D3, 16 runs (181 atoms): 449 to 1,106 s each on 4 vCPUs (AMD EPYC, Intel Xeon).", "r²SCAN+rVV10 relaxation of the stack in our DFT code, 16 runs (181 atoms): 94 to 203 s each on 16 vCPUs (AMD EPYC, Intel Xeon)."]}